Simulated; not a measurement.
{"material": "amorphous SiO₂/largely crystalline HfO₂ with an oxide layer of 75% Lu and 25% Zr", "family": "dipole layers between amorphous silica and largely crystalline hafnia", "design": {"dopant": "Lu", "codopant": "Zr", "share": 25}, "added_cations_1e14_per_cm2": {"Lu": 5.44, "Zr": 1.81}, "method": "Learned potentials made this structure. NEP89 quenched the two films, and PET-MAD relaxed them, and then, with every mass set to 25 u, melted the middle of the stack at 5000 K, held it at 3200 K for 4.5 ps, cooled it to 1400 K in 9 ps and then to 100 K, and relaxed it. r²SCAN at 500 eV (PAW, Γ point, dipole correction) then relaxed it for up to 12 steps, towards 0.12 eV/Å. Atoms tagged 0 stayed where the potentials put them, and those tagged 2 moved as one body. The undoped stacks' and crystalline oxides' values were calculated beforehand in the DFT code, with the same PAW files. A threshold shift is the vacuum step of a blank, which is the same stack with a layer of HfO₂, less this stack's.", "check_against_measurements": "This method missed its check: for six elements, differences between mean shifts were 0.32 V off, where 0.25 was allowed and predicting no change gives 0.44. That supports a large change's direction, and not its size. The other quantities are unchecked. No measured shift was compared for Lu. No measured shift was compared for Zr.", "limits": "There is no silicon channel, gate metal or fixed charge, and the layer was put at the interface by hand. The potentials have no explicit long-range electrostatics. PET-MAD's energies favour large dipoles more than r²SCAN's do, so it probably exaggerates differences between layers. The slab's free faces can set its gap. The melt's height is fixed by an assumed volume for each oxide, which the added thickness mostly repeats.", "note": "This is one small glass. Its step scatters from glass to glass by 0.6 to 1.2 V, depending on the layer, so only the mean of many is a prediction. A state's shares are as the DFT code divides it among the atoms, and another division would give other shares.", "zero_of_the_shifts": "The blank only adds HfO₂ to HfO₂, which should shift nothing, yet its vacuum step lies 0.26 ± 0.05 V from that of the stack with no layer, for an unknown cause. So the zero of these shifts is unsure by about that much, and those from the blank were mostly more negative than the measured ones. This layer's mean shift is negative from the blank and positive from the stack with no layer, so the calculation doesn't show which way it moves a threshold.", "threshold_shift_of_all_cells_V": {"mean": -0.255, "standard_error": 0.071, "cells": 127, "mean_from_the_stack_with_no_layer": 0.009}, "r2SCAN": {"vacuum_step_hafnia_less_silica_eV": -1.546, "slab_gap_eV": 4.133, "highest_filled_state_shares": {"O": 0.92, "Si": 0.02, "Hf": 0.01, "Zr": 0.0, "Lu": 0.05}, "lowest_empty_state_shares": {"O": 0.4, "Si": 0.0, "Hf": 0.18, "Zr": 0.35, "Lu": 0.07}, "threshold_shift_V": -0.047, "largest_force_left_eV_per_angstrom": 0.096, "dopants": {"Lu": {"effective_coordination_number": 6.0, "oxygen_bond_angstrom": 2.253, "share_of_its_oxygens_on_Si": 0.11, "share_of_its_oxygens_on_Hf": 0.81}, "Zr": {"effective_coordination_number": 4.8, "oxygen_bond_angstrom": 2.07, "share_of_its_oxygens_on_Si": 0.11, "share_of_its_oxygens_on_Hf": 0.56}}, "Si_O_Si_bridges": 44, "oxygens_on_one_Si": 8, "O_O_bonds": 0}, "structure_from_the_learned_potentials": {"cell_angstrom": [10.5, 10.5, 29.0], "elements": "O O O Si O O Si O O Si Si Si O O Si Si O Si O Si O Si Si Si O O Si O Si O O O Si Si O O Si O O Si O O Si O O O O O O O O O O Si O Si Si O O Si O O O O O O O O Si O O O O O O O Hf Hf Hf Hf Hf Hf O Hf O Hf O O O O Hf O Hf O O O Hf O O Hf O O O O O O Hf Hf O O O O Hf Hf O O O O O O O O O O Hf O O O O O Hf Hf Hf Hf O Hf O Hf O O O O O Hf O Zr O Lu Lu Lu Lu O Lu Zr O O O O O O O O Lu O O", "tags": "100100001000001110111101111100100010100001000010111100110001100001110101211222212111111212221122221122111111212121212111212221212211222212121221111111111111111111111", "positions_angstrom": [[3.388, 2.814, 15.13], [1.394, 6.51, 7.392], [8.62, 4.161, 5.135], [0.453, 6.516, 10.961], [8.257, 10.079, 8.675], [5.277, 7.773, 5.607], [3.845, 8.242, 6.175], [9.301, 0.424, 6.573], [5.102, 8.503, 9.962], [4.896, 7.31, 8.885], [1.675, 0.043, 8.761], [8.517, 4.153, 8.263], [9.757, 8.275, 7.306], [2.667, 0.768, 7.724], [8.326, 10.029, 10.307], [6.938, 2.328, 11.1], [7.516, 6.2, 11.861], [6.628, 7.547, 6.461], [4.338, 6.047, 9.74], [10.094, 9.046, 12.477], [4.111, 1.866, 9.89], [7.449, 7.827, 12.076], [4.367, 3.67, 6.178], [4.725, 8.679, 11.528], [9.753, 9.912, 11.112], [9.957, 5.344, 11.486], [8.406, 4.999, 11.174], [0.451, 7.712, 12.052], [2.022, 5.938, 6.01], [6.277, 7.185, 8.028], [7.662, 8.585, 10.66], [3.202, 4.806, 6.043], [3.911, 0.792, 6.713], [8.727, 9.536, 7.224], [6.452, 2.722, 9.577], [3.847, 7.892, 7.779], [6.943, 4.879, 14.963], [3.892, 2.138, 5.755], [4.679, 3.568, 7.767], [0.535, 7.675, 8.113], [0.061, 2.708, 6.304], [7.99, 3.488, 11.584], [7.195, 4.681, 5.805], [7.486, 8.92, 6.393], [1.434, 8.998, 8.357], [0.747, 5.16, 5.293], [4.61, 6.911, 17.901], [3.81, 9.864, 5.932], [10.494, 7.1, 9.525], [7.575, 0.831, 10.944], [5.961, 8.296, 12.547], [2.973, 1.897, 12.26], [7.202, 4.192, 7.343], [10.064, 4.243, 5.955], [8.627, 8.414, 13.066], [3.462, 6.055, 11.144], [5.148, 2.332, 8.696], [7.341, 6.294, 5.744], [0.371, 0.977, 8.56], [3.402, 0.938, 11.038], [2.19, 0.157, 10.279], [2.702, 7.331, 5.42], [9.688, 4.899, 7.406], [8.979, 2.593, 8.38], [5.714, 4.137, 5.327], [1.906, 5.856, 10.796], [3.892, 4.86, 12.121], [8.24, 5.026, 9.569], [9.943, 1.676, 7.428], [3.61, 7.531, 11.832], [5.21, 1.019, 7.709], [4.284, 10.216, 11.712], [9.99, 0.831, 23.865], [8.324, 1.534, 18.15], [1.146, 9.593, 18.098], [1.241, 3.224, 21.849], [2.994, 4.641, 22.33], [1.241, 1.978, 23.437], [8.247, 7.223, 23.44], [4.219, 3.212, 13.106], [6.493, 4.642, 22.33], [8.188, 2.841, 19.789], [1.19, 6.802, 17.976], [8.225, 8.305, 19.686], [6.496, 4.293, 20.168], [2.99, 0.334, 18.403], [6.564, 9.584, 20.123], [8.252, 8.472, 21.857], [10.019, 4.364, 20.231], [1.243, 5.752, 22.05], [9.994, 9.887, 22.343], [1.244, 8.473, 21.857], [1.339, 2.891, 19.847], [1.452, 1.708, 18.088], [9.997, 8.52, 23.819], [2.992, 8.521, 23.813], [8.242, 1.976, 23.435], [2.99, 3.274, 23.805], [8.44, 4.123, 18.238], [9.985, 5.451, 18.516], [9.991, 3.272, 23.81], [4.742, 0.503, 22.046], [9.991, 9.63, 20.152], [4.663, 9.535, 18.251], [6.445, 9.091, 16.237], [2.942, 7.104, 19.845], [4.784, 8.198, 19.751], [3.016, 5.59, 18.448], [4.744, 5.756, 22.042], [3.04, 10.342, 16.379], [6.49, 3.273, 23.801], [3.038, 4.377, 20.187], [2.99, 9.89, 22.339], [5.023, 3.056, 16.338], [2.997, 6.079, 23.858], [6.425, 1.789, 19.746], [8.244, 0.499, 22.051], [10.074, 1.816, 19.9], [4.507, 1.706, 17.904], [6.526, 1.777, 16.196], [2.992, 0.833, 23.861], [6.511, 7.117, 19.829], [1.24, 0.501, 22.052], [4.74, 3.229, 21.846], [6.492, 9.89, 22.338], [8.268, 6.79, 17.841], [6.494, 6.079, 23.857], [10.403, 4.825, 16.33], [8.248, 3.224, 21.849], [8.245, 5.752, 22.046], [10.051, 0.484, 18.343], [4.75, 2.888, 19.761], [4.741, 1.979, 23.431], [4.745, 7.225, 23.436], [9.993, 6.077, 23.862], [9.994, 4.639, 22.334], [10.259, 1.345, 16.297], [1.244, 7.224, 23.441], [8.504, 9.449, 17.965], [6.495, 8.521, 23.81], [2.896, 9.61, 20.142], [4.743, 8.478, 21.854], [6.49, 0.832, 23.859], [1.184, 8.271, 19.699], [5.525, 4.219, 14.427], [1.118, 6.543, 15.963], [0.367, 9.847, 13.604], [6.475, 5.53, 18.398], [8.473, 2.809, 16.304], [1.089, 9.785, 15.54], [4.325, 8.597, 16.331], [2.61, 5.191, 16.396], [1.473, 3.198, 16.409], [8.083, 7.953, 16.159], [9.954, 7.07, 19.813], [8.207, 3.998, 14.578], [7.175, 6.492, 15.067], [10.123, 8.052, 15.827], [6.602, 4.439, 16.544], [3.058, 1.771, 20.038], [1.28, 4.246, 18.37], [2.408, 7.95, 15.417], [6.513, 0.332, 17.949], [5.75, 2.362, 12.194], [4.608, 4.204, 18.141]]}, "structure_after_r2SCAN": {"cell_angstrom": [10.5, 10.5, 29.0], "elements": "O O O Si O O Si O O Si Si Si O O Si Si O Si O Si O Si Si Si O O Si O Si O O O Si Si O O Si O O Si O O Si O O O O O O O O O O Si O Si Si O O Si O O O O O O O O Si O O O O O O O Hf Hf Hf Hf Hf Hf O Hf O Hf O O O O Hf O Hf O O O Hf O O Hf O O O O O O Hf Hf O O O O Hf Hf O O O O O O O O O O Hf O O O O O Hf Hf Hf Hf O Hf O Hf O O O O O Hf O Zr O Lu Lu Lu Lu O Lu Zr O O O O O O O O Lu O O", "tags": "100100001000001110111101111100100010100001000010111100110001100001110101211222212111111212221122221122111111212121212111212221212211222212121221111111111111111111111", "positions_angstrom": [[3.838, 2.763, 14.83], [1.394, 6.51, 7.392], [8.62, 4.161, 5.135], [0.466, 6.483, 10.9], [8.257, 10.079, 8.675], [5.277, 7.773, 5.607], [3.845, 8.242, 6.175], [9.301, 0.424, 6.573], [5.138, 8.502, 9.959], [4.896, 7.31, 8.885], [1.675, 0.043, 8.761], [8.517, 4.153, 8.263], [9.757, 8.275, 7.306], [2.667, 0.768, 7.724], [8.377, 9.961, 10.28], [7.041, 2.248, 11.016], [7.593, 6.17, 11.885], [6.628, 7.547, 6.461], [4.373, 6.035, 9.72], [10.212, 9.037, 12.37], [4.116, 1.883, 9.886], [7.509, 7.798, 12.111], [4.367, 3.67, 6.178], [4.759, 8.674, 11.517], [9.843, 9.812, 10.978], [10.025, 5.28, 11.433], [8.465, 4.949, 11.17], [0.496, 7.642, 12.032], [2.022, 5.938, 6.01], [6.277, 7.185, 8.028], [7.71, 8.532, 10.684], [3.202, 4.806, 6.043], [3.911, 0.792, 6.713], [8.727, 9.536, 7.224], [6.501, 2.652, 9.521], [3.847, 7.892, 7.779], [7.287, 5.023, 14.456], [3.892, 2.138, 5.755], [4.679, 3.568, 7.767], [0.535, 7.675, 8.113], [0.061, 2.708, 6.304], [8.07, 3.415, 11.492], [7.195, 4.681, 5.805], [7.486, 8.92, 6.393], [1.434, 8.998, 8.357], [0.747, 5.16, 5.293], [5.185, 6.932, 17.341], [3.81, 9.864, 5.932], [10.455, 7.1, 9.507], [7.687, 0.765, 10.941], [6.002, 8.288, 12.556], [3.014, 1.912, 12.219], [7.202, 4.192, 7.343], [10.064, 4.243, 5.955], [8.73, 8.447, 13.066], [3.465, 6.073, 11.086], [5.148, 2.332, 8.696], [7.341, 6.294, 5.744], [0.371, 0.977, 8.56], [3.423, 0.928, 11.02], [2.213, 0.142, 10.273], [2.702, 7.331, 5.42], [9.688, 4.899, 7.406], [8.979, 2.593, 8.38], [5.714, 4.137, 5.327], [1.93, 5.884, 10.671], [3.848, 4.884, 12.07], [8.24, 5.03, 9.571], [9.943, 1.676, 7.428], [3.634, 7.532, 11.806], [5.21, 1.019, 7.709], [4.306, 10.205, 11.715], [10.567, 0.879, 23.289], [8.9, 1.625, 17.572], [1.688, 9.629, 17.482], [1.818, 3.272, 21.273], [3.57, 4.69, 21.755], [1.818, 2.027, 22.861], [8.824, 7.272, 22.864], [4.38, 3.213, 12.908], [7.07, 4.691, 21.754], [8.76, 2.916, 19.215], [1.753, 6.823, 17.405], [8.791, 8.374, 19.1], [7.07, 4.354, 19.609], [3.591, 0.351, 17.836], [7.154, 9.652, 19.536], [8.829, 8.521, 21.282], [10.572, 4.436, 19.658], [1.819, 5.8, 21.474], [10.57, 9.936, 21.767], [1.821, 8.521, 21.281], [1.93, 2.928, 19.291], [2.032, 1.706, 17.573], [10.574, 8.568, 23.244], [3.569, 8.57, 23.237], [8.819, 2.025, 22.859], [3.567, 3.322, 23.23], [8.99, 4.207, 17.666], [10.538, 5.521, 17.946], [10.568, 3.321, 23.235], [5.318, 0.551, 21.47], [10.569, 9.702, 19.57], [5.25, 9.546, 17.677], [7.043, 9.236, 15.707], [3.5, 7.153, 19.263], [5.349, 8.229, 19.179], [3.563, 5.628, 17.872], [5.321, 5.804, 21.466], [3.658, 10.333, 15.823], [7.067, 3.321, 23.225], [3.595, 4.424, 19.621], [3.567, 9.938, 21.763], [5.581, 3.085, 15.875], [3.574, 6.127, 23.283], [7.012, 1.853, 19.2], [8.821, 0.548, 21.475], [10.639, 1.886, 19.349], [5.11, 1.709, 17.385], [7.105, 1.87, 15.646], [3.569, 0.881, 23.286], [7.079, 7.182, 19.286], [1.817, 0.549, 21.476], [5.316, 3.278, 21.271], [7.069, 9.939, 21.763], [8.812, 6.868, 17.28], [7.071, 6.128, 23.282], [10.914, 4.83, 15.768], [8.825, 3.272, 21.273], [8.822, 5.801, 21.471], [10.604, 0.578, 17.795], [5.33, 2.921, 19.219], [5.318, 2.027, 22.855], [5.322, 7.274, 22.861], [10.57, 6.126, 23.287], [10.571, 4.687, 21.759], [10.823, 1.577, 15.768], [1.821, 7.273, 22.865], [9.098, 9.519, 17.376], [7.072, 8.57, 23.235], [3.457, 9.654, 19.556], [5.32, 8.526, 21.279], [7.067, 0.881, 23.283], [1.742, 8.315, 19.105], [5.863, 4.316, 13.994], [1.678, 6.518, 15.365], [0.533, 9.939, 13.362], [7.04, 5.603, 17.855], [9.02, 2.996, 15.707], [1.685, 9.729, 15.108], [4.959, 8.588, 15.723], [3.162, 5.226, 15.837], [1.917, 3.164, 15.903], [8.631, 8.047, 15.581], [10.521, 7.139, 19.242], [8.604, 4.263, 13.997], [7.392, 6.643, 14.661], [10.687, 8.012, 15.333], [7.126, 4.481, 16.02], [3.644, 1.807, 19.49], [1.826, 4.274, 17.814], [2.961, 7.961, 14.875], [7.106, 0.381, 17.371], [5.846, 2.231, 12.085], [5.161, 4.234, 17.608]]}, "run_times": ["melt and quench of 2 cells with the learned potential PET-MAD, 64 runs (165 atoms): 2,137 to 4,841 s each on 4 vCPUs (AMD EPYC, Intel Xeon).", "r²SCAN relaxation, 127 runs (165 atoms): 140 to 736 s each on 16 vCPUs (AMD EPYC, Intel Xeon).", "HSE06 single point, 4 runs (165 atoms): 404 to 910 s each on 16 vCPUs (AMD EPYC, Intel Xeon)."]}